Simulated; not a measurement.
{"material": "amorphous Ti₀.₇Si₀.₃O₁.₄₅N₀.₃₆ on Si", "family": "amorphous insulators on silicon, germanium and other cubic channels", "design": {"channel": "Si", "host": "Ti", "guest": "Si", "share": 0.3, "nitrogen": 0.2}, "what": "one periodic stack of amorphous Ti₀.₇Si₀.₃O₁.₄₅N₀.₃₆ and Si(001), with two interfaces", "formula": "Ti30N18O75Si101", "method": "A stack is periodic, with two abrupt interfaces on Si(001), and has no native oxide, interlayer, hydrogen or fixed charge. The insulator has just enough extra anions to take the electrons of the faces' cut bonds. The insulator was melted and quenched between the faces by the learned potential PET-MAD, with every mass set to 25 u, under restraints that keep the channel whole, its back bonds free of anions, the anions apart and the film unpolarised. Then r²SCAN relaxed it for up to about eight steps at one k-point, with the channel's inner planes held, and lined up the two sides by the potentials at their atoms. The insulator's edges are medians over 6 cells of the glass alone, which PET-MAD quenched and r²SCAN relaxed. They are from PBE0 with 1/ε∞ of exact exchange, in one snapshot of PET-MAD's zero-point and 300 K vibrations. The channel's edges are HSE06's at r²SCAN's lattice, with the valence edge raised as spin–orbit coupling raises r²SCAN's. The code is our DFT code, but for the channel's lattice and spin–orbit shift and the glass's ε∞, which are VASP's.", "check_against_measurements": {"summary": "This method failed its check, against internal photoemission from one group on 12 channels and photoemission from seven groups on silicon. Between channels, a change in the insulator's conduction edge over the channel's valence edge was 0.68 eV off (root mean square), where 0.5 was allowed and predicting no change gives 0.70. A change of insulator was 0.69 eV off for electrons, against 0.64, and 0.87 for holes, against 0.92. Without silica, both were about twice as far off as predicting no change. Against internal photoemission, the conduction edges of insulators other than silica lay 0.5 eV too low on silicon, on average, and 0.5 eV too high on germanium. Barriers for holes were 0.7 eV too high on average, and Al₂O₃'s and HfO₂'s on silicon 0.9 to 2.3 eV too high. Nine of the alloy channels weren't compared, SiGe among them. The channel's gap, which the barrier for electrons subtracts, is unchecked, as are the density, the permittivity and the bonds.", "properties": {}}, "caveats": ["The potential feels no long-range field, and it sets where the ions near the interface end up, and so the interface's dipole. Melting eight pairs again in r²SCAN moved their mean barriers by up to 0.7 eV, and the standard errors leave that out.", "A stack has a gap if r²SCAN gives it over 0.3 eV at its one k-point. The others are averaged in, and the mean is unsound if they are the majority.", "By our own rule, a cell is partly crystallised if its cations' strongest Bragg peak is over half a perfect crystal's. Glassy ones have 0.15 to 0.4 of it, and some lie between.", "The hybrid's gaps of these glasses can miss those of real films by about 2 eV either way. Silica's is 9.9 eV against a measured 8.9 (Afanas'ev and Stesmans, 2000)."], "against_photoemission": "This very pair wasn't compared. In the check's TiO₂ on Si, the barrier for holes is 1.13 eV above one group's measured value. Nitrogen moves the valence edge, and this design may miss by another amount.", "this_stack": {"electron_barrier_ev": null, "hole_barrier_ev": null, "r2scan_gap_at_one_k_point_ev": 0.082}, "mean_of_all_stacks": {"electron_barrier_ev": null, "hole_barrier_ev": null, "percent_with_a_gap": 40.0}, "partly_crystallised": false, "strongest_bragg_peak_of_the_cations": 0.211, "mean_atom_of_the_channel_faces": {"bonds_to_insulator_anions": 2.0, "bonds_to_insulator_cations": 0.125, "bonds_along_the_face": 0.0, "share_with_under_four_bonds": 0.0}, "largest_force_left_ev_angstrom": 0.033, "quench_ps": 13.8, "structure_from_learned_potential": {"lattice_angstrom": [[10.88, 0.0, 0.0], [0.0, 10.88, 0.0], [0.0, 0.0, 30.955]], "sites_fractional": [["Si", 0.9862, 0.9669, 0.4509], ["Si", 0.264, 0.2693, 0.4345], ["Si", 0.0066, 0.5154, 0.4371], ["Si", 0.2091, 0.7202, 0.4349], ["Si", 0.5156, 0.0256, 0.4386], ["Si", 0.7205, 0.2308, 0.4501], ["Si", 0.466, 0.4632, 0.4454], ["Si", 0.7699, 0.7747, 0.4364], ["Si", 0.1206, 0.3772, 0.3935], ["Si", 0.3765, 0.1293, 0.3928], ["Si", 0.115, 0.8762, 0.3952], ["Si", 0.3746, 0.619, 0.3995], ["Si", 0.6205, 0.3713, 0.4], ["Si", 0.8775, 0.1242, 0.4061], ["Si", 0.6248, 0.8826, 0.3952], ["Si", 0.8697, 0.6262, 0.3935], ["Si", 0.9942, 0.2452, 0.3543], ["Si", 0.2488, 0.9983, 0.3523], ["Si", 0.9968, 0.75, 0.3502], ["Si", 0.2508, 0.5018, 0.3516], ["Si", 0.5037, 0.2521, 0.351], ["Si", 0.7558, 0.0068, 0.3538], ["Si", 0.4979, 0.7491, 0.3539], ["Si", 0.7443, 0.4953, 0.3531], ["Si", 0.125, 0.125, 0.3075], ["Si", 0.375, 0.375, 0.3075], ["Si", 0.125, 0.625, 0.3075], ["Si", 0.375, 0.875, 0.3075], ["Si", 0.625, 0.125, 0.3075], ["Si", 0.875, 0.375, 0.3075], ["Si", 0.625, 0.625, 0.3075], ["Si", 0.875, 0.875, 0.3075], ["Si", 0.0, 0.0, 0.2636], ["Si", 0.25, 0.25, 0.2636], ["Si", 0.0, 0.5, 0.2636], ["Si", 0.25, 0.75, 0.2636], ["Si", 0.5, 0.0, 0.2636], ["Si", 0.75, 0.25, 0.2636], ["Si", 0.5, 0.5, 0.2636], ["Si", 0.75, 0.75, 0.2636], ["Si", 0.125, 0.375, 0.2197], ["Si", 0.375, 0.125, 0.2197], ["Si", 0.125, 0.875, 0.2197], ["Si", 0.375, 0.625, 0.2197], ["Si", 0.625, 0.375, 0.2197], ["Si", 0.875, 0.125, 0.2197], ["Si", 0.625, 0.875, 0.2197], ["Si", 0.875, 0.625, 0.2197], ["Si", 0.0, 0.25, 0.1757], ["Si", 0.25, 0.0, 0.1757], ["Si", 0.0, 0.75, 0.1757], ["Si", 0.25, 0.5, 0.1757], ["Si", 0.5, 0.25, 0.1757], ["Si", 0.75, 0.0, 0.1757], ["Si", 0.5, 0.75, 0.1757], ["Si", 0.75, 0.5, 0.1757], ["Si", 0.125, 0.125, 0.1318], ["Si", 0.375, 0.375, 0.1318], ["Si", 0.125, 0.625, 0.1318], ["Si", 0.375, 0.875, 0.1318], ["Si", 0.625, 0.125, 0.1318], ["Si", 0.875, 0.375, 0.1318], ["Si", 0.625, 0.625, 0.1318], ["Si", 0.875, 0.875, 0.1318], ["Si", 0.001, 0.002, 0.0863], ["Si", 0.2518, 0.2474, 0.085], ["Si", 0.0073, 0.4964, 0.0876], ["Si", 0.2513, 0.7466, 0.0896], ["Si", 0.505, 0.0014, 0.0857], ["Si", 0.752, 0.2462, 0.0858], ["Si", 0.511, 0.4921, 0.0892], ["Si", 0.7486, 0.7519, 0.0879], ["Si", 0.136, 0.3815, 0.0396], ["Si", 0.3805, 0.1226, 0.0396], ["Si", 0.1285, 0.8696, 0.0452], ["Si", 0.3879, 0.6239, 0.0509], ["Si", 0.6334, 0.3746, 0.0406], ["Si", 0.8798, 0.1288, 0.039], ["Si", 0.6402, 0.8851, 0.0405], ["Si", 0.8772, 0.624, 0.048], ["Si", 0.9827, 0.2824, 0.9976], ["Si", 0.2742, 0.9648, 0.001], ["Si", 0.9877, 0.7552, 0.0034], ["Si", 0.2957, 0.4936, 0.0006], ["Si", 0.4891, 0.2716, 0.9964], ["Si", 0.7929, 0.9746, 0.9912], ["Si", 0.4938, 0.7638, 0.0072], ["Si", 0.7785, 0.4932, 0.9994], ["O", 0.0755, 0.6512, 0.7177], ["O", 0.6142, 0.3501, 0.717], ["N", 0.3962, 0.0626, 0.6087], ["O", 0.046, 0.0836, 0.6937], ["Ti", 0.8765, 0.4857, 0.922], ["O", 0.262, 0.0755, 0.5322], ["Ti", 0.8304, 0.4193, 0.5237], ["N", 0.8927, 0.398, 0.9765], ["O", 0.768, 0.0027, 0.9395], ["O", 0.0353, 0.678, 0.9616], ["Si", 0.2047, 0.7187, 0.7089], ["O", 0.9782, 0.9364, 0.7984], ["N", 0.2501, 0.2369, 0.8312], ["N", 0.3585, 0.3644, 0.4594], ["Ti", 0.1389, 0.6126, 0.9201], ["Ti", 0.3724, 0.1106, 0.8183], ["Ti", 0.4371, 0.7429, 0.5841], ["O", 0.2766, 0.0381, 0.6809], ["Ti", 0.5895, 0.734, 0.6663], ["O", 0.908, 0.396, 0.5744], ["O", 0.5466, 0.2243, 0.9503], ["O", 0.2621, 0.2469, 0.9165], ["Si", 0.9388, 0.6522, 0.6963], ["O", 0.0117, 0.3123, 0.8474], ["N", 0.2728, 0.5811, 0.9558], ["Si", 0.3438, 0.1541, 0.5669], ["O", 0.1617, 0.0973, 0.7648], ["Ti", 0.0861, 0.1787, 0.8235], ["O", 0.2104, 0.456, 0.8753], ["O", 0.9317, 0.4666, 0.4798], ["O", 0.7271, 0.422, 0.6421], ["O", 0.4586, 0.2112, 0.54], ["Si", 0.9835, 0.8052, 0.8286], ["O", 0.7962, 0.002, 0.7457], ["N", 0.6771, 0.6083, 0.7991], ["O", 0.5791, 0.5743, 0.8843], ["O", 0.4977, 0.5918, 0.6759], ["O", 0.9015, 0.7987, 0.6934], ["O", 0.4433, 0.352, 0.8723], ["O", 0.8897, 0.4629, 0.8034], ["N", 0.0481, 0.987, 0.5022], ["Ti", 0.7853, 0.9147, 0.6943], ["Ti", 0.3526, 0.1964, 0.6554], ["O", 0.082, 0.72, 0.5778], ["O", 0.2583, 0.2454, 0.5969], ["Ti", 0.3674, 0.7358, 0.9381], ["O", 0.6592, 0.9209, 0.6421], ["O", 0.9101, 0.7005, 0.8036], ["N", 0.0992, 0.972, 0.6126], ["O", 0.8904, 0.1619, 0.804], ["Si", 0.8244, 0.5889, 0.7834], ["O", 0.763, 0.9666, 0.8336], ["Si", 0.0009, 0.0651, 0.6433], ["O", 0.6449, 0.369, 0.8086], ["O", 0.4333, 0.8121, 0.8864], ["O", 0.4236, 0.4596, 0.7791], ["N", 0.3697, 0.8478, 0.9849], ["Ti", 0.0711, 0.3107, 0.5846], ["Ti", 0.5498, 0.2247, 0.8911], ["O", 0.8463, 0.5884, 0.731], ["O", 0.1999, 0.8508, 0.7352], ["O", 0.6133, 0.7642, 0.5684], ["O", 0.1311, 0.4677, 0.5887], ["Ti", 0.5689, 0.069, 0.6229], ["Ti", 0.3504, 0.8625, 0.5116], ["Si", 0.3918, 0.5272, 0.6461], ["Si", 0.1801, 0.1191, 0.7113], ["Si", 0.3128, 0.5651, 0.7806], ["O", 0.8819, 0.8703, 0.5668], ["O", 0.2344, 0.7956, 0.4797], ["O", 0.8756, 0.8651, 0.4562], ["Si", 0.8462, 0.0206, 0.7942], ["O", 0.4697, 0.1786, 0.7766], ["N", 0.317, 0.9424, 0.8138], ["N", 0.7499, 0.5717, 0.9509], ["O", 0.2414, 0.2505, 0.7], ["O", 0.2199, 0.7428, 0.8965], ["Si", 0.1341, 0.1162, 0.507], ["N", 0.9984, 0.5584, 0.8839], ["O", 0.4496, 0.7273, 0.519], ["O", 0.3893, 0.3806, 0.9874], ["N", 0.741, 0.2798, 0.5036], ["O", 0.7039, 0.7189, 0.4796], ["N", 0.3022, 0.8498, 0.5717], ["Si", 0.2931, 0.3322, 0.874], ["Ti", 0.8071, 0.5365, 0.6143], ["Ti", 0.7233, 0.8876, 0.5849], ["O", 0.383, 0.6492, 0.8186], ["O", 0.0078, 0.204, 0.6236], ["O", 0.6307, 0.2318, 0.6022], ["Ti", 0.6258, 0.1864, 0.5432], ["O", 0.6989, 0.7755, 0.9029], ["Ti", 0.2645, 0.9172, 0.6281], ["O", 0.448, 0.963, 0.4795], ["O", 0.8625, 0.0142, 0.6492], ["N", 0.5249, 0.6858, 0.9598], ["O", 0.0747, 0.2304, 0.5341], ["Ti", 0.0461, 0.8767, 0.5623], ["O", 0.4113, 0.5813, 0.5969], ["O", 0.2102, 0.7707, 0.6593], ["O", 0.6574, 0.8064, 0.7118], ["O", 0.2087, 0.0121, 0.956], ["O", 0.1317, 0.7877, 0.8216], ["O", 0.7204, 0.6714, 0.635], ["N", 0.5184, 0.1662, 0.6709], ["Ti", 0.6121, 0.6434, 0.5179], ["O", 0.7347, 0.5454, 0.5505], ["Ti", 0.786, 0.9062, 0.8898], ["N", 0.9553, 0.5833, 0.6467], ["Ti", 0.3194, 0.7907, 0.8478], ["O", 0.0309, 0.2053, 0.9551], ["Ti", 0.0581, 0.4751, 0.8369], ["O", 0.6163, 0.1211, 0.4615], ["O", 0.6964, 0.2004, 0.8643], ["O", 0.8931, 0.8629, 0.9867], ["Ti", 0.7985, 0.3082, 0.8344], ["O", 0.1772, 0.5211, 0.7946], ["O", 0.4601, 0.1015, 0.8678], ["N", 0.6502, 0.0263, 0.563], ["O", 0.1731, 0.1721, 0.4609], ["O", 0.0872, 0.0768, 0.8689], ["Si", 0.6375, 0.6506, 0.9244], ["Ti", 0.1451, 0.131, 0.9233], ["O", 0.4505, 0.8108, 0.6385], ["Ti", 0.1154, 0.6026, 0.6207], ["O", 0.1094, 0.6174, 0.4515], ["Ti", 0.171, 0.9244, 0.7838], ["O", 0.2498, 0.5451, 0.6585], ["O", 0.5457, 0.5214, 0.4861], ["O", 0.9374, 0.8392, 0.8765], ["O", 0.3088, 0.6443, 0.7364], ["Ti", 0.5575, 0.5412, 0.8264], ["O", 0.43, 0.3785, 0.6472], ["Ti", 0.5922, 0.3243, 0.6584], ["Ti", 0.534, 0.3302, 0.766], ["O", 0.7953, 0.3969, 0.8827]]}, "structure_after_r2scan": {"lattice_angstrom": [[10.88, 0.0, 0.0], [0.0, 10.88, 0.0], [0.0, 0.0, 30.955]], "sites_fractional": [["Si", 0.9821, 0.9653, 0.4493], ["Si", 0.2628, 0.2693, 0.4338], ["Si", 0.0049, 0.5159, 0.4361], ["Si", 0.2063, 0.7191, 0.4344], ["Si", 0.5135, 0.0265, 0.4374], ["Si", 0.717, 0.2309, 0.4491], ["Si", 0.463, 0.4638, 0.4444], ["Si", 0.7672, 0.774, 0.4355], ["Si", 0.1183, 0.3771, 0.3933], ["Si", 0.3743, 0.1287, 0.3923], ["Si", 0.1135, 0.8754, 0.3949], ["Si", 0.3723, 0.62, 0.3996], ["Si", 0.6188, 0.3719, 0.3999], ["Si", 0.8755, 0.1247, 0.4064], ["Si", 0.6223, 0.882, 0.395], ["Si", 0.8673, 0.6257, 0.3932], ["Si", 0.9934, 0.2448, 0.3539], ["Si", 0.2478, 0.9972, 0.3518], ["Si", 0.9957, 0.749, 0.35], ["Si", 0.2495, 0.5014, 0.3516], ["Si", 0.5028, 0.2513, 0.3508], ["Si", 0.7548, 0.006, 0.3537], ["Si", 0.4965, 0.748, 0.3535], ["Si", 0.7432, 0.4942, 0.3526], ["Si", 0.125, 0.125, 0.3075], ["Si", 0.375, 0.375, 0.3075], ["Si", 0.125, 0.625, 0.3075], ["Si", 0.375, 0.875, 0.3075], ["Si", 0.625, 0.125, 0.3075], ["Si", 0.875, 0.375, 0.3075], ["Si", 0.625, 0.625, 0.3075], ["Si", 0.875, 0.875, 0.3075], ["Si", 0.0, 0.0, 0.2636], ["Si", 0.25, 0.25, 0.2636], ["Si", 0.0, 0.5, 0.2636], ["Si", 0.25, 0.75, 0.2636], ["Si", 0.5, 0.0, 0.2636], ["Si", 0.75, 0.25, 0.2636], ["Si", 0.5, 0.5, 0.2636], ["Si", 0.75, 0.75, 0.2636], ["Si", 0.125, 0.375, 0.2197], ["Si", 0.375, 0.125, 0.2197], ["Si", 0.125, 0.875, 0.2197], ["Si", 0.375, 0.625, 0.2197], ["Si", 0.625, 0.375, 0.2197], ["Si", 0.875, 0.125, 0.2197], ["Si", 0.625, 0.875, 0.2197], ["Si", 0.875, 0.625, 0.2197], ["Si", 0.0, 0.25, 0.1757], ["Si", 0.25, 0.0, 0.1757], ["Si", 0.0, 0.75, 0.1757], ["Si", 0.25, 0.5, 0.1757], ["Si", 0.5, 0.25, 0.1757], ["Si", 0.75, 0.0, 0.1757], ["Si", 0.5, 0.75, 0.1757], ["Si", 0.75, 0.5, 0.1757], ["Si", 0.125, 0.125, 0.1318], ["Si", 0.375, 0.375, 0.1318], ["Si", 0.125, 0.625, 0.1318], ["Si", 0.375, 0.875, 0.1318], ["Si", 0.625, 0.125, 0.1318], ["Si", 0.875, 0.375, 0.1318], ["Si", 0.625, 0.625, 0.1318], ["Si", 0.875, 0.875, 0.1318], ["Si", 0.0016, 0.999, 0.0854], ["Si", 0.2499, 0.2492, 0.0853], ["Si", 0.0054, 0.4973, 0.0878], ["Si", 0.2497, 0.7478, 0.0894], ["Si", 0.5041, 0.0023, 0.0855], ["Si", 0.7515, 0.2452, 0.0857], ["Si", 0.51, 0.4928, 0.0896], ["Si", 0.7477, 0.7532, 0.0882], ["Si", 0.1336, 0.3838, 0.0395], ["Si", 0.376, 0.1233, 0.0398], ["Si", 0.124, 0.8625, 0.0425], ["Si", 0.3871, 0.6248, 0.0512], ["Si", 0.6288, 0.3722, 0.0408], ["Si", 0.8792, 0.1273, 0.0384], ["Si", 0.6397, 0.8851, 0.0399], ["Si", 0.8731, 0.623, 0.0483], ["Si", 0.9794, 0.2856, 0.9976], ["Si", 0.2697, 0.9661, 0.001], ["Si", 0.9824, 0.7434, 0.9999], ["Si", 0.2934, 0.4967, 0.0012], ["Si", 0.482, 0.2731, 0.997], ["Si", 0.7943, 0.9706, 0.991], ["Si", 0.4914, 0.7638, 0.0074], ["Si", 0.7719, 0.4928, 0.0004], ["O", 0.0708, 0.6546, 0.7156], ["O", 0.6086, 0.3552, 0.7169], ["N", 0.3913, 0.0667, 0.6079], ["O", 0.0383, 0.0841, 0.6916], ["Ti", 0.8856, 0.5088, 0.9261], ["O", 0.2558, 0.075, 0.5319], ["Ti", 0.8265, 0.4202, 0.5223], ["N", 0.8905, 0.4037, 0.9769], ["O", 0.7661, 0.0048, 0.9397], ["O", 0.016, 0.654, 0.958], ["Si", 0.1983, 0.7262, 0.7081], ["O", 0.9729, 0.9453, 0.7988], ["N", 0.2456, 0.2453, 0.8305], ["N", 0.3573, 0.3638, 0.459], ["Ti", 0.1468, 0.6076, 0.9159], ["Ti", 0.3697, 0.1214, 0.8186], ["Ti", 0.435, 0.7463, 0.5831], ["O", 0.2692, 0.0419, 0.679], ["Ti", 0.583, 0.7354, 0.6665], ["O", 0.9025, 0.3959, 0.5733], ["O", 0.5405, 0.2259, 0.9509], ["O", 0.2545, 0.2519, 0.9167], ["Si", 0.9336, 0.6571, 0.6944], ["O", 0.0061, 0.3216, 0.8462], ["N", 0.2673, 0.5888, 0.9571], ["Si", 0.3385, 0.156, 0.5656], ["O", 0.1533, 0.1042, 0.7629], ["Ti", 0.0786, 0.1865, 0.8231], ["O", 0.2062, 0.4634, 0.8771], ["O", 0.9293, 0.4648, 0.4788], ["O", 0.7201, 0.4242, 0.6407], ["O", 0.4531, 0.2116, 0.5384], ["Si", 0.9807, 0.8137, 0.8284], ["O", 0.7916, 0.0064, 0.7458], ["N", 0.6757, 0.6263, 0.7978], ["O", 0.5785, 0.5787, 0.8834], ["O", 0.4918, 0.5921, 0.6756], ["O", 0.8965, 0.8037, 0.6915], ["O", 0.4363, 0.3582, 0.8732], ["O", 0.8843, 0.4741, 0.8022], ["N", 0.0435, 0.9869, 0.5009], ["Ti", 0.7798, 0.9194, 0.6941], ["Ti", 0.3446, 0.2006, 0.6537], ["O", 0.0799, 0.7227, 0.5763], ["O", 0.2527, 0.2475, 0.5955], ["Ti", 0.3647, 0.7449, 0.9377], ["O", 0.6512, 0.9254, 0.6419], ["O", 0.9117, 0.7103, 0.8013], ["N", 0.0918, 0.9747, 0.6103], ["O", 0.8845, 0.1699, 0.804], ["Si", 0.8218, 0.6009, 0.782], ["O", 0.7579, 0.9748, 0.8341], ["Si", 0.9932, 0.0668, 0.6413], ["O", 0.6402, 0.3859, 0.8099], ["O", 0.4286, 0.8277, 0.8864], ["O", 0.4237, 0.4728, 0.7783], ["N", 0.3694, 0.8518, 0.9853], ["Ti", 0.063, 0.3122, 0.583], ["Ti", 0.5436, 0.2341, 0.8919], ["O", 0.8415, 0.5951, 0.7296], ["O", 0.1914, 0.8575, 0.7345], ["O", 0.6111, 0.7674, 0.5682], ["O", 0.1241, 0.4697, 0.5874], ["Ti", 0.5621, 0.0729, 0.6229], ["Ti", 0.3452, 0.8675, 0.5107], ["Si", 0.3872, 0.53, 0.6445], ["Si", 0.1715, 0.122, 0.7094], ["Si", 0.3126, 0.5776, 0.78], ["O", 0.8767, 0.87, 0.5662], ["O", 0.232, 0.7957, 0.4791], ["O", 0.873, 0.8628, 0.4559], ["Si", 0.8406, 0.0289, 0.7945], ["O", 0.4698, 0.1904, 0.7772], ["N", 0.3112, 0.9543, 0.8128], ["N", 0.7441, 0.5754, 0.9523], ["O", 0.2329, 0.2533, 0.6978], ["O", 0.2209, 0.7444, 0.8952], ["Si", 0.1291, 0.1159, 0.5058], ["N", 0.9982, 0.5696, 0.8801], ["O", 0.447, 0.7338, 0.5186], ["O", 0.3855, 0.3844, 0.9861], ["N", 0.736, 0.2813, 0.503], ["O", 0.7005, 0.7178, 0.479], ["N", 0.299, 0.8527, 0.5715], ["Si", 0.2863, 0.337, 0.8744], ["Ti", 0.7984, 0.539, 0.6129], ["Ti", 0.7192, 0.8909, 0.5855], ["O", 0.3832, 0.6645, 0.817], ["O", 0.0001, 0.2068, 0.6222], ["O", 0.6212, 0.2349, 0.6014], ["Ti", 0.6202, 0.1888, 0.5427], ["O", 0.6969, 0.7776, 0.9028], ["Ti", 0.2578, 0.9198, 0.6265], ["O", 0.4432, 0.9655, 0.4784], ["O", 0.8541, 0.0161, 0.6466], ["N", 0.5196, 0.6899, 0.9587], ["O", 0.0677, 0.2291, 0.5331], ["Ti", 0.0399, 0.8788, 0.5605], ["O", 0.4102, 0.5839, 0.5955], ["O", 0.2051, 0.7765, 0.6585], ["O", 0.6537, 0.8114, 0.7112], ["O", 0.2061, 0.0132, 0.9553], ["O", 0.1292, 0.7999, 0.822], ["O", 0.7117, 0.673, 0.6348], ["N", 0.5107, 0.1708, 0.6708], ["Ti", 0.6076, 0.6443, 0.5174], ["O", 0.7309, 0.5461, 0.5502], ["Ti", 0.7816, 0.9108, 0.8897], ["N", 0.948, 0.5878, 0.6446], ["Ti", 0.3181, 0.8039, 0.847], ["O", 0.0247, 0.2085, 0.9544], ["Ti", 0.0501, 0.4855, 0.8338], ["O", 0.613, 0.122, 0.4607], ["O", 0.6921, 0.2186, 0.8662], ["O", 0.8922, 0.8565, 0.9837], ["Ti", 0.7991, 0.3251, 0.8376], ["O", 0.1791, 0.5324, 0.7951], ["O", 0.4568, 0.1094, 0.8677], ["N", 0.6443, 0.0286, 0.5631], ["O", 0.1719, 0.1731, 0.4606], ["O", 0.0815, 0.0851, 0.8689], ["Si", 0.6339, 0.6537, 0.9244], ["Ti", 0.14, 0.1336, 0.9233], ["O", 0.4467, 0.8117, 0.638], ["Ti", 0.1099, 0.6049, 0.6188], ["O", 0.1078, 0.6161, 0.4517], ["Ti", 0.1647, 0.9345, 0.7829], ["O", 0.245, 0.5499, 0.6561], ["O", 0.5409, 0.5229, 0.486], ["O", 0.9332, 0.8452, 0.8764], ["O", 0.3045, 0.653, 0.7349], ["Ti", 0.5583, 0.5555, 0.825], ["O", 0.4238, 0.3809, 0.6457], ["Ti", 0.5848, 0.327, 0.6581], ["Ti", 0.5326, 0.341, 0.7669], ["O", 0.8068, 0.4146, 0.8842]]}, "definitions": "The barrier for holes is the channel's valence edge less the insulator's, and that for electrons is the insulator's conduction edge less the channel's. By our own rule, the glass's valence edge passes over one filled level for every 20 anions, which in oxides usually puts it 0.2 to 0.7 eV under the highest, and with nitrogen can put it further. Its conduction edge passes over up to as many empty levels that are spread over fewer than ten atoms.", "notes_on_the_results": {"why_null": "Most of this design's stacks have no gap, so charge can cross their interfaces and pin the line-up. The mean barriers are left null, as are those of each stack with no gap."}, "run_times": ["r²SCAN and HSE06 on the channel's crystal in our DFT code (8 atoms): 26 s on 16 vCPUs (Intel Xeon).", "melt, quench and vibrations of the glass with PET-MAD, 6 runs (113 atoms): 839 to 3,298 s each on 4 vCPUs (AMD EPYC, Intel Xeon).", "r²SCAN relaxation of the glass in our DFT code, 6 runs (113 atoms): 209 to 573 s each on 16 vCPUs (AMD EPYC).", "levels of the glass in our DFT code, once with HSE06 and twice with dielectric-dependent PBE0, 6 runs (113 atoms): 339 to 534 s each on 16 vCPUs (AMD EPYC, Intel Xeon).", "melt and quench of the insulator on the channel with PET-MAD, 10 runs (224 atoms): 439 to 985 s each on 16 vCPUs (AMD EPYC, Intel Xeon).", "r²SCAN relaxation of the stack in our DFT code, 10 runs (224 atoms): 109 to 257 s each on 16 vCPUs (AMD EPYC, Intel Xeon)."]}